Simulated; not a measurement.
{"formula": "Y5SbSe4", "space_group": "Immm", "property": "Bader charges", "method": {"name": "r²SCAN+rVV10, with Bader's analysis of the density", "program": "our DFT code", "known_error": "In our tests on over 100 crystals, our DFT code's and VASP's mean charges of an element differed by 0.01 e in the median, and by about 0.3 e at most, in perchlorates, where our DFT code's match a calculation with all the electrons."}, "notes": ["Sites are numbered by element in the order of the structure's list, and are given only where an element's atoms differ by 0.05 e or more.", "A Bader charge is not an oxidation state: in a salt it's usually smaller, and in an alloy it also counts how the atoms share the space.", "Our own script averages the atoms' charges, and gives any maximum of the density on a bond between two like atoms of a non-metal or metalloid to those atoms.", "Electrons between the atoms, as in an electride, count as an atom's unless the density has a maximum there.", "The values leave out spin–orbit coupling."], "structure": {"cell": {"a": 4.132, "b": 5.846, "c": 20.55}, "sites": [["Y", "2a", 0, 0, 0], ["Y", "4i", 0, 0, 0.1996], ["Y", "4i", 0, 0, 0.394], ["Sb", "2d", 0.5, 0, 0.5], ["Se", "4j", 0.5, 0, 0.1009], ["Se", "4j", 0.5, 0, 0.2969]], "relaxed_in": "r²SCAN+rVV10", "starting_structure": "a calculated one from the Alexandria database"}, "values": {"mean_charges_e": {"Y": 1.69, "Sb": -1.87, "Se": -1.65}, "charges_of_unlike_sites_e": {"Se1": -1.62, "Se2": -1.68}, "mean_basin_volumes_Å3": {"Y": 16.3, "Sb": 38.8, "Se": 32.0}}, "ground_state": {"method": "r²SCAN+rVV10", "program": "our DFT code", "energy_above_hull_meV_per_atom": 11, "magnetic_order": "none"}, "run_times": {"this_property": ["Our DFT code, r²SCAN+rVV10 single point with Bader charges (10 atoms, 392 k-points): 18 s on 16 vCPUs (AMD EPYC)."]}}